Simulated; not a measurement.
{"formula": "Ge8Se7S", "space_group": "P-1", "property": "point defect", "of": {"defect": "F on S's site"}, "method": {"name": "DD-RSH-CAM supercell at one k-point, with the atoms relaxed from where r²SCAN+rVV10 left them after a search in PBEsol, and corrected for its size, with r²SCAN+rVV10's changes of energy in a larger supercell of 192 atoms", "program": "VASP 6.6.1, with our DFT code for the band gap and the permittivities, and pydefect 0.10.1 for the correction", "known_error": "Seventeen donors' levels were 0.19 eV from measured ones on average, but the six deeper than 0.1 eV were 0.4 off and the worst 1.7; those tests had no larger supercell and no relaxation in the hybrid."}, "notes": ["Charges from +1 to −1 were calculated, in a supercell of 96 atoms whose images lie 12.4 Å apart. There, at one mean-value k-point, away from Γ, VASP relaxed twelve defect structures with PBEsol, and then, with r²SCAN+rVV10, the best at each charge that the defect held. A relaxation stops, often at its first step in the second functional, once it is predicted to gain under 4 meV more in the first or 8 meV in the second, and that gain is counted. One that runs out of steps may have up to 50 meV left. The size correction (after Kumagai and Oba) uses a static permittivity of 17 to 22 by axis.", "Only the nearest neighbours are listed, so longer bonds may be left out."], "caution": "The crystal's structure or ground state is in some doubt; see the notes after the results.", "structure": {"cell": {"a": 8.805, "b": 8.805, "c": 11.539, "alpha": 73.81, "beta": 73.65, "gamma": 62.17}, "sites": [["Ge", "2i", 0.088, 0.2162, 0.1227], ["Ge", "2i", 0.0898, 0.4721, 0.6256], ["Ge", "2i", 0.1533, 0.0244, 0.8768], ["Ge", "2i", 0.1587, 0.7781, 0.3762], ["Ge", "2i", 0.3332, 0.7267, 0.6297], ["Ge", "2i", 0.3495, 0.4641, 0.1214], ["Ge", "2i", 0.4004, 0.2845, 0.8785], ["Ge", "2i", 0.409, 0.0274, 0.3754], ["Se", "2i", 0.0305, 0.5211, 0.1459], ["Se", "2i", 0.1023, 0.0964, 0.3512], ["Se", "2i", 0.1471, 0.1537, 0.6481], ["Se", "2i", 0.2808, 0.7701, 0.1469], ["Se", "2i", 0.358, 0.3437, 0.3496], ["Se", "2i", 0.3936, 0.4076, 0.6505], ["Se", "2i", 0.4698, 0.9778, 0.8529], ["S", "2i", 0.2156, 0.7361, 0.8467]], "relaxed_in": "r²SCAN+rVV10", "starting_structure": "an ordered model of a disordered alloy, made by putting other elements into a structure from the Materials Project or the Crystallography Open Database and relaxing it with the learned potential PET-OMat"}, "values": {"host_band_gap_eV": 1.41, "stable_charges": [1, -1], "transition_levels": [{"charges": "+1/-1", "above_valence_band_eV": 1.03, "below_conduction_band_eV": 0.38}]}, "ground_state": {"method": "r²SCAN+rVV10", "program": "our DFT code", "energy_above_hull_meV_per_atom": 30, "magnetic_order": "none"}, "notes_on_the_results": {"notes": ["VASP then relaxed the perfect cell and three of the defect's structures in DD-RSH-CAM, on the same lattice but without dispersion forces. The perfect cell's atoms moved by up to 0.02 Å, which gained 0.12 eV, and the defect's structures were given the same moves beforehand. The valence-band top is the perfect cell's highest level, moved by r²SCAN's step from its k-point to the true top. The gap of 1.41 eV is DD-RSH-CAM's by our DFT code on r²SCAN's structure, plus the 0.04 eV by which relaxing widened it at the cell's k-point. DD-RSH-CAM's share of exact exchange falls from 100% at short range to 8% at long range, which is the inverse of the crystal's electronic permittivity, and is half way between at 0.4 Å.", "With r²SCAN+rVV10, VASP also relaxed the states that are stable or nearly so in a larger supercell, of 192 atoms whose images lie 16.4 Å apart, and corrected them likewise. That changed their energies by −0.02 eV at +1, −0.02 eV at 0 and −0.03 eV at −1. DD-RSH-CAM wasn't run in that cell, and its energies at those charges are given the same changes.", "As the Fermi level rises through the gap, the defect's charge goes from +1 to −1. (+1/−1) lies 1.03 eV above the valence-band top and 0.38 eV below the conduction-band bottom. It takes more than one electron at once (negative U), and there the charge 0 lies 0.10 eV higher.", "Counting from the valence-band top, the study from r²SCAN+rVV10's energies, in HSE06's gap of 1.4 eV, has (+1/−1) at 0.93 eV. That puts (+1/−1) 0.48 eV below HSE06's conduction-band bottom.", "At a charge of +1, it has 2 Ge at 2.01 to 2.06 Å, where S had 3 Ge at 2.42 Å (of which 1 Ge is now 3.75 Å away), and lies 0.8 Å off the site, and one Ge atom has moved 1.0 Å away from the defect's site. At a charge of −1, it has 1 Ge at 1.83 Å, where S had 3 Ge at 2.42 Å (of which 2 Ge are now 3.01 to 3.37 Å away), and lies 0.9 Å off the site, and one Ge atom has moved 1.0 Å off its site.", "The defect's own relaxation in DD-RSH-CAM gained 0.02 eV at +1, 0.02 eV at 0 and 0.03 eV at −1.", "The following capture's numbers are only for information, and aren't settled, since one of its two states isn't counted as stable. At a charge of −1 the defect can capture a hole from the valence-band top, which frees 0.92 eV. The atoms then move, by 11.4 amu^½ Å in mass-weighted distance, and give 0.35 eV to phonons, so the emission peaks at 0.57 eV. Of that relaxation, 0.04 eV is the correction for the cell's size, mostly for the ions' polarisation beyond it. The motion and its forces are only those within the cell. By the forces that set off that motion, the phonons' mean energy is 12 meV, and so the Huang–Rhys factor is 30. That makes the band 0.15 eV wide at half its height in the cold, and 0.32 eV at 300 K. The two states' parabolas cross 0.23 eV up, which is the classical barrier to capture without light. Any error in DD-RSH-CAM's gap passes into these energies. This capture is at the level (0/−1), 0.92 eV above the valence-band top and 0.49 eV below the conduction-band bottom. That isn't among the levels above, since the state at a charge of 0 misses being stable by 0.10 eV where it comes nearest. In that state, with one unpaired electron and 49% of the atoms' spin on one Ge, it has 2 Ge at 1.94 to 2.12 Å, where S had 3 Ge at 2.42 Å (of which 1 Ge is now 3.24 Å away), and lies 0.9 Å off the site.", "The remaining notes are on the crystal's structure and ground state.", "At its size, the gap in r²SCAN+rVV10 is typically 20 to 40% too narrow, by our tests, and can be under half the real one."]}, "run_times": {"this_property": ["Our DFT code, r²SCAN DFPT permittivity and Born charges with their ground state (32 atoms, 48 k-points, 100-point k-mesh for the density and further k-points of its own for the field's response): 9.8 min on 32 vCPUs (AMD EPYC).", "Our DFT code, RPA@r²SCAN dielectric matrix at one q-point with its ground state (32 atoms, 1 k-point, 3,118 empty bands, 100 eV screening cutoff): 2.0 min on 16 vCPUs (AMD EPYC).", "Our DFT code, DD-RSH-CAM single point (32 atoms, 12 k-points): 5.9 min on 32 vCPUs (Intel Xeon).", "Our DFT code, DD-RSH-CAM's screened stand-in single point with band energies (32 atoms, 12 k-points, bands at 9 k-points): 7.8 min on 32 vCPUs (AMD EPYC).", "Our DFT code, r²SCAN single point, 2 runs (32 atoms): 56 s (18 k-points) and 95 s (60 k-points) on 4 vCPUs (Intel Xeon).", "Our DFT code, r²SCAN single point with band energies (32 atoms, 18 k-points, bands at 68 k-points): 4 s on one H100 GPU.", "Our DFT code, r²SCAN single point with band energies, 2 runs (32 atoms): 54 s (32 k-points, bands at 4 k-points) and 77 s (18 k-points, bands at 52 k-points) on 4 vCPUs (Intel Xeon 6975P-C).", "Our DFT code, HSE06 single point with band energies (32 atoms, 12 k-points, bands at 9 k-points): 14 min on 32 vCPUs (Intel Xeon).", "Our DFT code, r²SCAN DFPT Γ-point phonons, permittivity and Born charges with their ground state (32 atoms, 48 k-points, 100-point k-mesh for the density and further k-points of its own for the field's response): 9.6 min on 32 vCPUs (AMD EPYC).", "pydefect, finite-size charge corrections, 16 runs: 2 to 4 s each on 4 vCPUs, summing to 41 s.", "Its runs, timed or not, include those on the perfect crystal, and the semilocal search for the defect's structures."]}}